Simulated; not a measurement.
{"formula": "RbMg(CO3)F", "space_group": "P-62m", "property": "shifts of the vibrations at Γ with pressure", "method": {"name": "harmonic modes at Γ, from force constants by perturbation theory in r²SCAN, in cells with 2% less and more volume, with the shape and atoms relaxed", "program": "The DFT code, with our own scripts for the modes and their slopes", "known_error": "In our tests on 14 insulators without moments, half of 62 measured slopes, all under 10 cm⁻¹ per GPa, were met within 0.4, and nine in ten within 1.1."}, "notes": ["A Grüneisen parameter is −d ln ν/d ln V, and a slope is that times the frequency over the bulk modulus, both at zero pressure and 0 K.", "Under 50 cm⁻¹ neither a Grüneisen parameter nor a slope counts as a value, since a small error in the forces can change them much.", "In our tests, two codes' Grüneisen parameters differed by up to 0.15 for lines above 170 cm⁻¹, and mostly by up to 0.4 for those from 90 to 150, and none under 90 was compared. For a line near 90 cm⁻¹ that pressure softens fast, they were −5.9 and −4.4.", "Polar modes are taken at their transverse frequencies.", "The remaining notes are on the crystal's structure and ground state.", "The gap in r²SCAN is typically 20 to 30% too narrow, by our tests."], "values": {"highest_mode_slope_cm-1_per_GPa": 6.0, "highest_mode_gruneisen_parameter": 0.27, "least_gruneisen_parameter_of_modes_from_50_cm-1": -0.4, "modes": [{"frequency_cm-1": 39, "symmetry": "A2′", "allowed_in": "neither Raman nor infrared", "gruneisen_parameter": null, "slope_cm-1_per_GPa": null, "kinetic_energy_and_motion": "O 98%; turns CO₃ groups"}, {"frequency_cm-1": 78, "symmetry": "E″", "allowed_in": "Raman", "gruneisen_parameter": 1.6, "slope_cm-1_per_GPa": 1.8, "kinetic_energy_and_motion": "Rb 87%"}, {"frequency_cm-1": 81, "symmetry": "A1′", "allowed_in": "Raman", "gruneisen_parameter": 0.9, "slope_cm-1_per_GPa": 1.1, "kinetic_energy_and_motion": "Rb 63%, O 35%"}, {"frequency_cm-1": 83, "symmetry": "A2′", "allowed_in": "neither Raman nor infrared", "gruneisen_parameter": 2.2, "slope_cm-1_per_GPa": 2.7, "kinetic_energy_and_motion": "Rb 96%"}, {"frequency_cm-1": 85, "symmetry": "E′", "allowed_in": "Raman and infrared", "gruneisen_parameter": 2.2, "slope_cm-1_per_GPa": 2.7, "kinetic_energy_and_motion": "Rb 94%"}, {"frequency_cm-1": 87, "symmetry": "E″", "allowed_in": "Raman", "gruneisen_parameter": 0.1, "slope_cm-1_per_GPa": 0.1, "kinetic_energy_and_motion": "O 56%, Mg 18%; turns CO₃ groups"}, {"frequency_cm-1": 96, "symmetry": "A1′", "allowed_in": "Raman", "gruneisen_parameter": 2.1, "slope_cm-1_per_GPa": 2.9, "kinetic_energy_and_motion": "O 64%, Rb 36%; turns CO₃ groups"}, {"frequency_cm-1": 109, "symmetry": "A2″", "allowed_in": "infrared", "gruneisen_parameter": 2.4, "slope_cm-1_per_GPa": 3.8, "kinetic_energy_and_motion": "Rb 55%, O 23%"}, {"frequency_cm-1": 109, "symmetry": "E′", "allowed_in": "Raman and infrared", "gruneisen_parameter": 2.3, "slope_cm-1_per_GPa": 3.7, "kinetic_energy_and_motion": "Rb 60%, O 16%, F 15%"}, {"frequency_cm-1": 136, "symmetry": "E′", "allowed_in": "Raman and infrared", "gruneisen_parameter": 1.0, "slope_cm-1_per_GPa": 2.0, "kinetic_energy_and_motion": "F 53%, O 27%"}, {"frequency_cm-1": 142, "symmetry": "E″", "allowed_in": "Raman", "gruneisen_parameter": -0.4, "slope_cm-1_per_GPa": -0.8, "kinetic_energy_and_motion": "O 100%; turns CO₃ groups"}, {"frequency_cm-1": 156, "symmetry": "A1″", "allowed_in": "neither Raman nor infrared", "gruneisen_parameter": 1.0, "slope_cm-1_per_GPa": 2.3, "kinetic_energy_and_motion": "O 82%, C 18%; shifts CO₃ groups"}, {"frequency_cm-1": 158, "symmetry": "A2′", "allowed_in": "neither Raman nor infrared", "gruneisen_parameter": 1.5, "slope_cm-1_per_GPa": 3.3, "kinetic_energy_and_motion": "F 76%, O 18%"}, {"frequency_cm-1": 168, "symmetry": "A2″", "allowed_in": "infrared", "gruneisen_parameter": 0.9, "slope_cm-1_per_GPa": 2.2, "kinetic_energy_and_motion": "O 77%, C 21%; shifts CO₃ groups"}, {"frequency_cm-1": 196, "symmetry": "A1′", "allowed_in": "Raman", "gruneisen_parameter": 1.11, "slope_cm-1_per_GPa": 3.1, "kinetic_energy_and_motion": "F 90%"}, {"frequency_cm-1": 199, "symmetry": "E″", "allowed_in": "Raman", "gruneisen_parameter": 0.22, "slope_cm-1_per_GPa": 0.6, "kinetic_energy_and_motion": "O 63%, Mg 25%; turns CO₃ groups"}, {"frequency_cm-1": 216, "symmetry": "E′", "allowed_in": "Raman and infrared", "gruneisen_parameter": 0.41, "slope_cm-1_per_GPa": 1.3, "kinetic_energy_and_motion": "F 70%, O 20%"}, {"frequency_cm-1": 237, "symmetry": "A2″", "allowed_in": "infrared", "gruneisen_parameter": 0.38, "slope_cm-1_per_GPa": 1.3, "kinetic_energy_and_motion": "Mg 43%, O 32%, F 15%"}, {"frequency_cm-1": 247, "symmetry": "E′", "allowed_in": "Raman and infrared", "gruneisen_parameter": 1.58, "slope_cm-1_per_GPa": 5.6, "kinetic_energy_and_motion": "O 78%, C 19%; shifts CO₃ groups"}, {"frequency_cm-1": 254, "symmetry": "E′", "allowed_in": "Raman and infrared", "gruneisen_parameter": 0.44, "slope_cm-1_per_GPa": 1.6, "kinetic_energy_and_motion": "F 46%, O 36%"}, {"frequency_cm-1": 260, "symmetry": "E″", "allowed_in": "Raman", "gruneisen_parameter": 0.49, "slope_cm-1_per_GPa": 1.8, "kinetic_energy_and_motion": "O 71%, Mg 21%; turns CO₃ groups"}, {"frequency_cm-1": 277, "symmetry": "A2′", "allowed_in": "neither Raman nor infrared", "gruneisen_parameter": 3.58, "slope_cm-1_per_GPa": 14.3, "kinetic_energy_and_motion": "O 83%; turns CO₃ groups"}, {"frequency_cm-1": 338, "symmetry": "E′", "allowed_in": "Raman and infrared", "gruneisen_parameter": 1.56, "slope_cm-1_per_GPa": 7.6, "kinetic_energy_and_motion": "Mg 77%, O 20%; stretches Mg–O"}, {"frequency_cm-1": 349, "symmetry": "A2′", "allowed_in": "neither Raman nor infrared", "gruneisen_parameter": 0.74, "slope_cm-1_per_GPa": 3.7, "kinetic_energy_and_motion": "Mg 88%"}, {"frequency_cm-1": 351, "symmetry": "E′", "allowed_in": "Raman and infrared", "gruneisen_parameter": 1.94, "slope_cm-1_per_GPa": 9.8, "kinetic_energy_and_motion": "Mg 74%, O 23%; stretches Mg–O"}, {"frequency_cm-1": 400, "symmetry": "A1′", "allowed_in": "Raman", "gruneisen_parameter": 0.91, "slope_cm-1_per_GPa": 5.2, "kinetic_energy_and_motion": "Mg 89%; stretches Mg–O"}, {"frequency_cm-1": 502, "symmetry": "E″", "allowed_in": "Raman", "gruneisen_parameter": 3.39, "slope_cm-1_per_GPa": 24.6, "kinetic_energy_and_motion": "F 66%, Mg 34%; stretches Mg–F"}, {"frequency_cm-1": 502, "symmetry": "A2″", "allowed_in": "infrared", "gruneisen_parameter": 3.39, "slope_cm-1_per_GPa": 24.5, "kinetic_energy_and_motion": "F 66%, Mg 34%; stretches Mg–F"}, {"frequency_cm-1": 707, "symmetry": "E′", "allowed_in": "Raman and infrared", "gruneisen_parameter": 0.34, "slope_cm-1_per_GPa": 3.5, "kinetic_energy_and_motion": "O 86%; bends CO₃ groups"}, {"frequency_cm-1": 712, "symmetry": "E′", "allowed_in": "Raman and infrared", "gruneisen_parameter": 0.36, "slope_cm-1_per_GPa": 3.7, "kinetic_energy_and_motion": "O 87%; bends CO₃ groups"}, {"frequency_cm-1": 737, "symmetry": "E′", "allowed_in": "Raman and infrared", "gruneisen_parameter": 0.33, "slope_cm-1_per_GPa": 3.6, "kinetic_energy_and_motion": "O 94%; bends CO₃ groups"}, {"frequency_cm-1": 827, "symmetry": "A2″", "allowed_in": "infrared", "gruneisen_parameter": -0.05, "slope_cm-1_per_GPa": -0.6, "kinetic_energy_and_motion": "C 76%, O 24%; bends CO₃ groups"}, {"frequency_cm-1": 830, "symmetry": "A1″", "allowed_in": "neither Raman nor infrared", "gruneisen_parameter": -0.02, "slope_cm-1_per_GPa": -0.2, "kinetic_energy_and_motion": "C 82%, O 18%; bends CO₃ groups"}, {"frequency_cm-1": 830, "symmetry": "A2″", "allowed_in": "infrared", "gruneisen_parameter": -0.02, "slope_cm-1_per_GPa": -0.2, "kinetic_energy_and_motion": "C 82%, O 18%; bends CO₃ groups"}, {"frequency_cm-1": 1088, "symmetry": "A1′", "allowed_in": "Raman", "gruneisen_parameter": 0.16, "slope_cm-1_per_GPa": 2.5, "kinetic_energy_and_motion": "O 100%; stretches C–O symmetrically"}, {"frequency_cm-1": 1161, "symmetry": "A2′", "allowed_in": "neither Raman nor infrared", "gruneisen_parameter": 0.42, "slope_cm-1_per_GPa": 7.0, "kinetic_energy_and_motion": "O 99%; stretches C–O symmetrically"}, {"frequency_cm-1": 1163, "symmetry": "A1′", "allowed_in": "Raman", "gruneisen_parameter": 0.42, "slope_cm-1_per_GPa": 7.0, "kinetic_energy_and_motion": "O 100%; stretches C–O symmetrically"}, {"frequency_cm-1": 1473, "symmetry": "E′", "allowed_in": "Raman and infrared", "gruneisen_parameter": 0.37, "slope_cm-1_per_GPa": 7.9, "kinetic_energy_and_motion": "C 72%, O 28%; stretches C–O antisymmetrically"}, {"frequency_cm-1": 1523, "symmetry": "E′", "allowed_in": "Raman and infrared", "gruneisen_parameter": 0.35, "slope_cm-1_per_GPa": 7.6, "kinetic_energy_and_motion": "C 70%, O 29%; stretches C–O antisymmetrically"}, {"frequency_cm-1": 1550, "symmetry": "E′", "allowed_in": "Raman and infrared", "gruneisen_parameter": 0.27, "slope_cm-1_per_GPa": 6.0, "kinetic_energy_and_motion": "C 71%, O 29%; stretches C–O antisymmetrically"}], "bulk_modulus_GPa": 69, "percent_change_of_axes_for_1_percent_of_volume": {"a": 0.26, "c": 0.48}}, "structure": {"cell": {"a": 9.017, "c": 3.934}, "sites": [["Rb", "3f", 0.3846, 0, 0], ["Mg", "3g", 0.7211, 0, 0.5], ["C", "1b", 0, 0, 0.5], ["C", "2d", "1/3", "2/3", 0.5], ["O", "3g", 0.1425, 0, 0.5], ["O", "6k", 0.2012, 0.6849, 0.5], ["F", "3f", 0.7233, 0, 0]], "relaxed_in": "r²SCAN", "starting_structure": "a measured one from the Crystallography Open Database"}, "ground_state": {"method": "r²SCAN", "program": "dft", "energy_above_hull_meV_per_atom": 0, "magnetic_order": "none"}, "notes_on_the_results": {"notes": ["A separate calculation of its harmonic spectrum, by frozen waves, found no imaginary mode at its own wavevectors."]}, "run_times": {"this_property": ["r²SCAN relaxation in a fixed cell, 5 runs (21 atoms, 160 k-points): from 11 s (1 step) to 40 s (6 steps) on 16 vCPUs (AMD EPYC), summing to 1.8 min.", "r²SCAN DFPT Γ-point phonons with their ground state, 3 runs (21 atoms, 54 k-points): 46 to 89 s each on 16 vCPUs (Intel Xeon), summing to 3.4 min.", "Together these used 82 vCPU-minutes."]}}